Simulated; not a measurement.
{"formula": "CuAlTe2", "space_group": "I-42d", "property": "vacancy", "of": {"defect": "Te vacancy", "charge": 0}, "method": {"name": "r²SCAN+rVV10 supercell, relaxed in a fixed cell", "program": "dft", "known_error": "In 25 pure metals the vacancy's energy was 0.3 eV from the measured one on average and up to 1.1 eV off, and five vacancies other than O's in compounds with a gap were 0.2 to 1.1 eV too low; no alloy or metallic compound was checked, and of magnetic compounds only two oxides, whose O vacancies were 0.3 and 0.9 eV too high."}, "notes": ["It is in a supercell of 64 atoms that repeats every 12.0 Å.", "In the compound the chemical potential of Te is at most its element's, and wherever it is lower, the vacancy costs less by as much.", "Only the neutral defect was calculated, though in a crystal with a gap a charged one may cost less.", "The values leave out spin–orbit coupling.", "The remaining notes are on the crystal's structure and ground state.", "r²SCAN+rVV10 puts Cu's and Ag's filled d levels too high, so such a compound's gap is typically 0.6 to 1.1 eV too narrow, and can close.", "With spin–orbit coupling a gap in r²SCAN+rVV10 is usually too narrow, so it needn't be nearer the real one than the gap without."], "structure": {"cell": {"a": 6.014, "c": 11.955}, "sites": [["Cu", "4a", 0, 0, 0], ["Al", "4b", 0, 0, 0.5], ["Te", "8d", 0.2408, 0.25, 0.125]], "relaxed_in": "r²SCAN+rVV10", "starting_structure": "a calculated one from the Materials Project"}, "values": {"formation_energy_with_its_atom_put_in_its_element_eV": 3.23, "the_same_with_no_atom_moved_eV": 4.29, "element_as": "trigonal Te (space group P3_121)", "change_of_net_moment_muB": 0.0}, "ground_state": {"method": "r²SCAN+rVV10", "program": "dft", "energy_above_hull_meV_per_atom": 0, "magnetic_order": "none"}, "notes_on_the_results": {"notes": ["Relaxing moves the nearest atoms: 2 Cu by 0.55 Å outwards on average; 2 Al by 0.54 Å inwards on average. The only distance that shortens by 0.4 Å or more, to under 3.6 Å, is Al–Al, from 4.24 to 2.91 Å.", "The crystal's gap in r²SCAN+rVV10 is 1.70 eV, and the vacancy leaves 2.0 empty states in it, about 1.2 eV above the valence band. Its filled levels lie in the valence band or near it, so any electrons that it frees lie that low, which doesn't rule out a deep donor.", "A learned potential (PET-OMat) gave DFT its first guess. It also pushed the atoms around this vacancy to look for other minima, and the lowest that it reached in that way led DFT to a higher form. From the undistorted crystal, DFT reached the same energy. Also relaxed: the same site from a pushed guess, 0.10 eV higher (its largest move is Cu's 1.24 Å and its shortest new contact is Cu–Cu at 2.44 Å)."]}, "run_times": {"this_property": ["The learned potential PET-OMat, relaxations of a supercell with a vacancy (63 atoms, 1 defect position): 33 s on 16 vCPUs (AMD EPYC).", "r²SCAN+rVV10 relaxation in a fixed cell, 4 runs (9 k-points): from 52 s (64 atoms, 5 steps) to 91 s (63 atoms, 8 steps) on 16 vCPUs (AMD EPYC), summing to 4.3 min.", "r²SCAN+rVV10 single point, 9 runs (63 atoms): from 25 s (9 k-points) to 76 s (9 k-points, spin-polarised) on 16 vCPUs (AMD EPYC), summing to 9.1 min.", "r²SCAN+rVV10 single point, 2 runs (8 atoms): 14 s (128 k-points) and 14 s (72 k-points) on 4 vCPUs (AMD EPYC).", "Together these used 3.8 vCPU-hours.", "Its runs, timed or not, include those on the perfect crystal, but not any shared ones behind its element's energy."]}}